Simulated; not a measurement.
{"formula": "V2O3", "space_group": "R-3c", "property": "sound speeds, the Debye temperature, and rough estimates of the thermal conductivity", "method": {"name": "Christoffel's equation for sound, starting from the crystal as relaxed in RPBE", "program": "dft", "run_in": "RPBE", "by_quantity": ["Debye temperature, longitudinal speed of sound, transverse speed of sound: RPBE, from the elastic constants"], "in_general": "The elastic constants, from strained cells in the ground state's own method, give the speeds and the Debye temperature. Cahill's model gives the conductivity of a glass, and Slack's formula a rough one for the crystal, with no scattering calculated and the anharmonicity guessed from Poisson's ratio. In our test on 51 measured crystals, with r²SCAN's elastic constants, Slack's was typically off by a factor of 2.6, either way. The ground state's own program gives the stresses. Our own scripts fit the elastic constants to them, and apply the published formulas.", "caveats": ["The ground state's runs didn't search the filling of the open d or f shell, so a state of lower energy, perhaps with a gap, may have been missed."]}, "values": {"longitudinal_sound_speed_of_a_polycrystal_in_km/s": 8.01, "shear_sound_speed_of_a_polycrystal_in_km/s": 4.34, "Debye_mean_of_the_sound_speeds_in_km/s": 4.82, "highest_sound_speed_in_any_direction_in_km/s": 8.56, "lowest_sound_speed_in_any_direction_in_km/s": 3.92, "acoustic_impedance_of_a_polycrystal_in_MRayl": 39.2, "Debye_temperature_from_the_elastic_constants_in_K": 662, "least_lattice_thermal_conductivity_at_300_K_by_Cahill's_model_in_W/(m_K)": 1.47, "lattice_thermal_conductivity_at_300_K_by_Slack's_formula_in_W/(m_K)": null}, "structure": {"cell": {"a": 4.956, "c": 14.365}, "sites": [["V", "12c", 0, 0, 0.1562], ["O", "18e", 0.3185, 0, 0.25]], "relaxed_in": "RPBE", "starting_structure": "a measured one from the Crystallography Open Database"}, "notes_on_the_results": {"notes": ["Sound, from the elastic constants by the DFT code's RPBE: in a polycrystal 8.01 km/s lengthwise and 4.34 in shear, from a bulk modulus of 191 GPa, a shear modulus of 92.2 GPa and a density of 4.89 g/cm³. Its acoustic impedance is 39.2 MRayl.", "The three waves' speeds in km/s are 7.61, 5.02 and 3.96 along a; 8.11, 4.94 and 4.94 along c. Over all directions they range from 3.92 to 8.56.", "Debye temperature: 662 K, from a mean speed of 4.82 km/s, which is over the single crystal's directions and weights the slowest waves most.", "Cahill's model gives 1.47 W/(m K) at 300 K for the conductivity that its lattice would have as a glass, which is roughly the least that it could have.", "In RPBE it is a metal, whose electrons carry and scatter heat, so Slack's estimate is left out."]}, "run_times": {"this_calculation": ["RPBE relaxation in a fixed cell for the elastic constants, 9 runs (20 atoms, 770 k-points, spin-polarised): from 2.5 min (6 steps) to 11 min (5 steps) on 16 vCPUs, summing to 51 min."]}}